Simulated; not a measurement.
{"step": "Ir(CH2CHCH2)2* + O* → Ir(CH2CHCH2)(CH2CCH2)* + OH*", "face": "Ir(111)", "about": "Part of a network of reactions for the thermal atomic layer deposition of Ir on itself. The slab was cut from the crystal at rev-vdW-DF2's lattice (a = 3.859 Å), and is 11.1 Å thick, with its lowest 67% of atoms held. In rev-vdW-DF2's tests of this slab with Cl, CO and an adatom, a finer k-mesh than the energies' moved an energy of adsorption by up to 0.02 eV (1.0%), a wider cell (where the site was the same) by 0.05 eV (2.3%), and more held layers by 0.06 eV (2.9%), where the percentages are of those energies' mean size.", "method": "Plane-wave PAW DFT in our DFT code. rev-vdW-DF2 made the structures and vibrations, from starts that learned potentials proposed, and r²SCAN+rVV10, optB88-vdW and RPBE are single points on those structures. optB88-vdW is close kin to rev-vdW-DF2, so their agreement shows little, and RPBE has no dispersion, so it binds large fragments too weakly. A star marks what is adsorbed. Each fragment is alone in its cell on a clean face, where a film that grows is crowded and rough. Energies are electronic, with no zero-point energy unless they say so. The slab is Ir96, with its lowest 64 atoms held, in a cell of 1.03 nm² by 30 Å, with a dipole correction. Its k-mesh is 2×2 shifted for structures and 3×3 shifted for energies, which are extrapolated from a Gaussian smearing of 0.2 eV. Each energy had a search for lower electronic states. rev-vdW-DF2's also tested for a magnet, and the other methods have spin only where it found one. Wavenumbers are with the slab held still, so by the reduced mass the stretch of a bond to one of its atoms is too low, by up to about half where that atom is much the lighter. Reactants and products are each at their lowest found, and apart, from runs that aren't among those timed here. Atoms count as bonded within 1.22 times the sum of their covalent radii plus 0.1 Å, and hollows of different stacking aren't told apart.", "search": "The learned potential PET-MAD began 18 scans and 40 guesses with the bonds half made, and refined the lowest, which it also tried at 24 other places. Another learned potential climbed from 32 copies of the lowest tops. A second search began from a low pose of Ir(CH2CHCH2)2* that DFT had relaxed. DFT tried 5 of the lowest paths, and a lower one may exist. Moves between sites and conformers are taken to be faster than the step. One calculator jumped between all these structures, which is the likely cause of any warning on its trajectory's energy.", "known_errors": ["Against 15 barriers of small molecules on Ru, Rh, Ir and NiAl, derived from measurements (three are those of functionals that match molecular beams, one of them RPBE), the mean absolute error was 0.41 eV (46% of the mean size) in rev-vdW-DF2, 0.50 (55%) in r²SCAN+rVV10, 0.35 (39%) in optB88-vdW and 0.16 (18%) in RPBE. On average rev-vdW-DF2 put the 7 from the gas 0.56 eV (77%) too low, the 5 splittings on the surface 0.29 eV (31%) too low and the 3 recombinations 0.28 eV (22%) too high. In rev-vdW-DF2, 29 differences between them of over 0.2 eV (0.87 on average) were 58% off, and 86% had the right sign. So rev-vdW-DF2 missed our pass mark (0.2 eV and 25%, with differences under 50% off and 85% right in sign). RPBE met it. Trends between faces are barely tested. No measured case had a halogen, a precursor or a large ligand, or was on Mo or a silicide.", "In all 26 whole reactions that were checked against tabulated enthalpies (of metal halides, carbonyls and RuO₄), all four methods put the way from the gaseous precursor to the film too far uphill, by a mean 1.6 to 1.9 eV a molecule (47% to 57% of the mean size). Their spread doesn't show this error, and how it's shared among the steps is unknown.", "A random 162 steps were searched again on PET-MAD alone, about three times as hard and from another seed. In rev-vdW-DF2 its top was over 0.1 eV lower (about 14% of a typical barrier) in 24, and that much higher in 11. Only 10 of the lower ones were converged saddles that lead to the products, and those were at most 0.5 eV lower.", "As a test of the program alone, VASP made r²SCAN+rVV10 single points on the same structures for 1099 steps of smaller fragments without spin. Its barriers differed from our DFT code's by a mean 0.004 eV (0.6% of their mean size), and by at most 0.03."], "outcome": "The top is a saddle that was converged on DFT's forces, with a negative curvature along its mode. DFT relaxations from its two sides gave the structures before and after it. Those could stop at 0.05 eV/Å, so either may be a shelf and no true minimum.", "top_above_the_reactants_eV": {"rev-vdW-DF2": 1.17, "r²SCAN+rVV10": 1.26, "optB88-vdW": 1.23, "RPBE": 1.25, "range": "0.09 eV, 7% of their mean size (0.09 eV without RPBE)"}, "reaction_energy_eV": {"rev-vdW-DF2": -0.03, "r²SCAN+rVV10": -0.06, "optB88-vdW": 0.02, "RPBE": -0.07, "range": "0.09 eV, of values near zero (0.08 eV without RPBE)", "signs": "too near zero to tell"}, "rates": {"about": "By transition-state theory, at kT/h over the highest in free energy of the top and the two sides, with no tunnelling, diffusion or count of equivalent paths. Where two fragments meet, a constant is per site, and is to be multiplied by both coverages. The adsorbate's atoms vibrate harmonically on a rigid slab, with imaginary modes and those under 50 cm⁻¹ raised to that, which understates the entropy of what is loosely bound.", "°C": [200, 300, 400], "forward": {"rev-vdW-DF2_zero_point_change_to_the_top_eV": -0.15, "rev-vdW-DF2_prefactor_over_the_top_at_300_°C_per_s": "5.5e+12", "log10_rate_constant_per_s": {"rev-vdW-DF2": [1.9, 3.8, 5.2], "r²SCAN+rVV10": [1.0, 3.1, 4.5], "optB88-vdW": [1.3, 3.3, 4.8], "RPBE": [1.0, 3.1, 4.6], "range": [0.9, 0.7, 0.7], "range_without_RPBE": [0.9, 0.7, 0.7]}}, "backward": {"rev-vdW-DF2_zero_point_change_to_the_top_eV": -0.15, "rev-vdW-DF2_prefactor_over_the_top_at_300_°C_per_s": "4.6e+12", "log10_rate_constant_per_s": {"rev-vdW-DF2": [1.5, 3.5, 4.9], "r²SCAN+rVV10": [0.2, 2.4, 3.9], "optB88-vdW": [1.3, 3.3, 4.7], "RPBE": [0.2, 2.4, 3.9], "range": [1.3, 1.1, 1.0], "range_without_RPBE": [1.3, 1.1, 1.0]}}}, "in_rev-vdW-DF2": {"apart": {"Ir(CH2CHCH2)2*": "Ir to 3 Ir; C to 1 Ir (×3)", "O*": "O to 3 Ir", "Ir(CH2CHCH2)(CH2CCH2)*": "Ir to 3 Ir; C to 1 Ir (×3)", "OH*": "O to 2 Ir"}, "along_the_path": {"before": {"eV_against_the_top_on_the_structures_mesh": -0.96, "parting_C5–H6_Å": 1.1, "forming_H6–O18_Å": 2.12, "bonded": "Ir to 3 Ir; C to 1 Ir (×3); O to 3 Ir"}, "top": {"eV_against_the_top_on_the_structures_mesh": 0.0, "parting_C5–H6_Å": 1.33, "forming_H6–O18_Å": 1.28, "bonded": "Ir to 3 Ir; C to 1 Ir (×3); O to 2 Ir"}, "after": {"eV_against_the_top_on_the_structures_mesh": -0.81, "parting_C5–H6_Å": 2.17, "forming_H6–O18_Å": 0.98, "bonded": "Ir to 4 Ir; C to 1 Ir (×3); O to 2 Ir"}}, "at_the_top": {"bonds_to_the_slab_Å": {"Ir1–Ir(s)": [2.52, 2.54, 2.83], "C5–Ir(s)": [2.13], "C7–Ir(s)": [2.13], "C15–Ir(s)": [2.15], "O18–Ir(s)": [2.08, 2.08]}, "own_bonds_Å": {"Ir1–C2": 2.08, "Ir1–C5": 2.47, "C2–C5": 1.46, "C5–H6": 1.33, "C5–C7": 1.5, "Ir1–C10": 2.11, "Ir1–C13": 2.18, "C10–C13": 1.43, "C13–C15": 1.47}, "bader_charge_e": -0.69, "bader_charges_e": {"Ir1": 0.29, "C2": -0.11, "C5": -0.27, "C7": -0.12, "C10": -0.12, "C13": -0.07, "C15": -0.09, "O18": -0.83}, "work_function_eV": {"clean": 5.75, "with_it": 4.56}, "d_band_centre_of_the_bonded_atoms_when_clean_eV": -2.13, "largest_move_of_a_slab_atom_Å": 0.21, "wavenumbers_cm-1": "1409i 56 73 103 138 141 158 187 206 267 290 325 339 396 416 471 487 519 526 541 590 648 716 757 775 882 885 932 957 982 990 990 1020 1045 1066 1121 1173 1189 1190 1272 1352 1367 1406 1406 1442 2914 2927 2944 2968 2993 2994 3012 3012 3077", "structure_Å": "Ir1 0.00 0.00 2.07; C2 -0.01 -1.72 3.24; H3 0.52 -1.64 4.20; H4 -1.07 -2.01 3.36; C5 0.71 -2.36 2.15; H6 0.27 -3.61 2.01; C7 2.21 -2.39 2.15; H8 2.67 -1.56 2.72; H9 2.61 -3.35 2.51; C10 0.03 1.02 3.92; H11 1.06 1.19 4.23; H12 -0.61 0.54 4.67; C13 -0.57 1.91 2.97; H14 -1.67 1.97 2.94; C15 0.14 3.01 2.32; H16 1.20 3.08 2.62; H17 -0.35 3.98 2.47; O18 0.09 -4.80 1.58; Ir(s) 1.50 0.24 0.03; Ir(s) -1.43 0.23 0.01; Ir(s) 0.05 -2.08 0.15; Ir(s) 2.81 -2.17 0.11; Ir(s) 0.07 2.61 0.20; Ir(s) -1.30 -4.48 0.06; Ir(s) 1.42 -4.56 -0.01"}}, "run_times": ["a search for a fragment's poses with the learned potential PET-MAD (113 atoms): 916 s on 16 vCPUs (AMD EPYC).", "a search for a step's saddles with the learned potential PET-MAD, 2 runs (114 atoms): 2,006 to 3,456 s each on 16 vCPUs (AMD EPYC).", "rev-vdW-DF2 search for a saddle and its ends in our DFT code, with the learned potential PET-MAD choosing the steps, 3 runs (114 atoms): 1,215 to 1,646 s each on 16 vCPUs (AMD EPYC, Intel Xeon).", "rev-vdW-DF2 relaxation of a slab in our DFT code (96 atoms): 58 s on 16 vCPUs (AMD EPYC).", "rev-vdW-DF2 single point on a slab in our DFT code, with a search for lower electronic states, 3 runs (96 to 114 atoms): 37 to 1,174 s each on 16 vCPUs (AMD EPYC, Intel Xeon).", "r²SCAN+rVV10 single point on a slab in our DFT code, with a search for lower electronic states, 2 runs (96 to 114 atoms): 276 to 348 s each on 16 vCPUs (AMD EPYC).", "optB88-vdW single point on a slab in our DFT code, with a search for lower electronic states, 2 runs (96 to 114 atoms): 70 to 326 s each on 16 vCPUs (AMD EPYC, Intel Xeon).", "RPBE single point on a slab in our DFT code, with a search for lower electronic states, 2 runs (96 to 114 atoms): 52 to 96 s each on 16 vCPUs (AMD EPYC).", "searches for saddles and their ends with a learned potential, and not DFT (114 atoms): 16 s on one shared H100.", "rev-vdW-DF2 force constants of an adsorbate by finite differences in our DFT code, 3 runs (114 atoms): 1,715 to 3,460 s each on 16 vCPUs (Intel Xeon)."]}